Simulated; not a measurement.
{"formula": "Tl3NpPu2Te6", "space_group": "C2/m", "property": "relaxed structure and formation energy", "method": {"name": "r²SCAN+rVV10", "program": "dft", "known_error": "On compounds of Pa to Cm in our tests, with or without rVV10, it missed over 50 measured formation enthalpies by 0.07 to 0.08 eV per atom and 147 volumes by 2.2% on average."}, "notes": ["A learned potential took the relaxation's first steps, and DFT finished it. No distortion of lower symmetry was looked for, except any that an order of spins or orbitals brings, so the crystal may be unstable against one.", "The values with spin–orbit coupling rest on a further run, with no atom moved and the spins started along c. All the others leave it out. With Pa to Cm we haven't tested the coupling's effect on the formation energy against measurement, and it can differ much between functionals and between programs.", "The hull is built from a list of measured and predicted phases of these elements, in the same method. Most of those were relaxed by a learned potential and then loosely by DFT, which in a few left the potential's cell as it was.", "In our tests the cohesive energies of Th to Cm missed by up to 1 eV per atom.", "Without spin–orbit coupling, which lowers free atoms of Tl, Pb, Bi and Po, the cohesive energy is too high.", "The density takes Pu's mass number as 244.", "A label such as Tl1 counts that element's sites, in the structure's order.", "Our list of phases has no other structure of this formula, so none was compared.", "A partly filled 5f shell has several states in r²SCAN, and a calculation can end in one that is up to 0.1 eV per atom above the lowest, with another gap and another ranking of the magnetic orders.", "The moments on neptunium and plutonium are the spins alone, without the orbital moment, which opposes the spin and is usually as large or larger. The real moments on neptunium and plutonium, and their order, may be quite different, or they may vanish. With five 5f electrons plutonium's real moment is about 1 μB at most, and with six it is zero, so a larger spin here doesn't mean a larger real moment.", "Neptunium and plutonium have no stable isotopes, so this crystal is radioactive.", "Its gap is called direct or indirect in the zone of the magnetic cell, which is twice as large as the crystal's primitive cell and folds its bands.", "With moments on an open 5f shell, the gap in r²SCAN+rVV10 was typically one to two thirds of HSE06's in our tests, both without spin–orbit coupling, which may narrow them.", "r²SCAN+rVV10 can choose the wrong magnetic order, or give one to a crystal that really has none."], "caution": "Some of these results are doubtful; see the notes after them.", "values": {"formation_energy_eV_per_atom": -1.038, "energy_above_hull_meV_per_atom": 0, "cohesive_energy_eV_per_atom": 3.91, "band_gap_eV": 0.56, "gap_is_direct": true, "least_direct_gap_eV": 0.56, "density_g_per_cm3": 8.17, "volume_Å3_per_atom": 35.62, "magnetic_order": "antiferromagnetic", "kind_of_order_is_decided_in_this_method": true, "net_moment_μB_per_formula_unit": 0.0, "formation_energy_with_spin_orbit_eV_per_atom": -0.97, "band_gap_with_spin_orbit_eV": 0.48, "dimensions_of_bonding": 3, "is_polar": false, "nearest_neighbours_Å": {"Np–Te": 3.15, "Pu–Te": 3.15, "Tl–Te": 3.44}, "neighbours": {"Tl1": "6 Te (2 at 3.44 and 4 at 3.45 Å) [TlTe₆ octahedron, angles 82 to 98°]", "Tl2": "6 Te (4 at 3.45 and 2 at 3.46 Å) [TlTe₆ octahedron, angles 82 to 98°]", "Np": "6 Te (4 at 3.15 and 2 at 3.16 Å) [NpTe₆ octahedron]", "Pu": "6 Te at 3.15 Å [PuTe₆ octahedron]", "Te1": "2 Pu at 3.15 Å, 1 Np at 3.16 Å and 3 Tl (1 at 3.44 and 2 at 3.46 Å)", "Te2": "2 Pu at 3.15 Å, 1 Np at 3.15 Å and 3 Tl at 3.45 Å"}, "lowest_mixture_of_other_formulas": [{"formula": "TlPuTe2", "space_group": "R-3m", "share_of_atoms": 0.667, "formation_energy_eV_per_atom": -1.043, "structure_is_from": "Alexandria"}, {"formula": "TlNpTe2", "space_group": "R-3m", "share_of_atoms": 0.333, "formation_energy_eV_per_atom": -1.017, "structure_is_from": "OQMD"}], "energy_above_that_mixture_meV_per_atom": -4}, "structure": {"cell": {"a": 7.824, "b": 13.611, "c": 8.447, "beta": 108.11}, "sites": [["Tl", "2a", 0, 0, 0], ["Tl", "4g", 0, 0.3331, 0], ["Np", "2d", 0, 0.5, 0.5], ["Pu", "4h", 0, 0.1666, 0.5], ["Te", "4i", 0.2387, 0, 0.7195], ["Te", "8j", 0.2402, 0.3333, 0.7194]], "relaxed_in": "r²SCAN+rVV10", "before_relaxation": {"source": "a calculated one from the Alexandria database", "space_group": "C2/m", "cell": {"a": 7.787, "b": 13.486, "c": 8.551, "beta": 107.67}, "sites": [["Tl", "2a", 0, 0, 0], ["Tl", "4g", 0, 0.3325, 0], ["Np", "2d", 0, 0.5, 0.5], ["Pu", "4h", 0, 0.1665, 0.5], ["Te", "4i", 0.2414, 0, 0.714], ["Te", "8j", 0.236, 0.335, 0.713]]}}, "notes_on_the_results": {"notes": ["Through its 6 Te, each Tl shares edges with 6 Tl, 2 Np and 4 Pu, and corners with 2 Np and 4 Pu. Through its 6 Te, Np shares edges with 6 Tl and 6 Pu, and corners with 6 Tl. Through its 6 Te, Pu shares edges with 6 Tl, 3 Np and 3 Pu, and corners with 6 Tl.", "The formation energy is relative to hcp Tl, α-Np, distorted δ-Pu (not its usual form, antiferromagnetic in r²SCAN+rVV10, unlike the real metal) and trigonal Te.", "In its magnetic order, a distortion strains the crystal by up to 0.2% and shifts atoms by up to 0.01 Å, which is averaged out in the structure that is given.", "Spin–orbit coupling changes the gap by at most a third, and on average narrows the direct gaps by under a third of the least one, so the bands are taken not to be inverted by it. Its band edges weren't searched for again with spin–orbit coupling, so its gap with that may be too wide."]}, "run_times": {"relaxation_and_ground_state": ["The learned potential PET-OMat, first guess at the structure, which DFT may not use (12 atoms): 9 s on 4 vCPUs (AMD EPYC).", "r²SCAN+rVV10 single point (12 atoms, 3×3×3 k-mesh, spin-polarised): 5.5 min on 4 vCPUs (Intel Xeon).", "r²SCAN+rVV10 single point, 16 runs (spin-polarised): from 68 s (12 atoms, 144 k-points, light settings) to 11 min (24 atoms, 72 k-points, light settings) on 16 vCPUs (Intel Xeon), summing to 72 min.", "r²SCAN+rVV10 single point (24 atoms, 72 k-points, spin-polarised, light settings): 21 min on 32 vCPUs (Intel Xeon).", "r²SCAN+rVV10 relaxation, with its SCF unconverged, 3 runs (spin-polarised): from 4.8 min (12 atoms, 100 k-points) to 10 min (24 atoms, 60 k-points) on 16 vCPUs (Intel Xeon), summing to 22 min.", "r²SCAN+rVV10 relaxation, 3 runs (spin-polarised): from 40 min (12 atoms, 100 k-points, 9 steps) to 52 min (24 atoms, 24 k-points, 6 steps) on 32 vCPUs (Intel Xeon), summing to 2.4 h.", "r²SCAN+rVV10 relaxation, 2 runs (12 atoms, spin-polarised): 9.3 min (45 k-points, 5 steps) and 19 min (240 k-points, 4 steps) on 16 vCPUs (Intel Xeon).", "r²SCAN+rVV10 single point, with its SCF unconverged (24 atoms, 72 k-points, spin-polarised, light settings): 10 min on 16 vCPUs (Intel Xeon).", "r²SCAN+rVV10 single point with band energies, with its SCF unconverged, 4 runs (24 atoms, 60 k-points, spin-polarised): from 9.4 min (bands at 31 k-points) to 29 min (bands at 117 k-points) on 16 vCPUs (Intel Xeon), summing to 76 min.", "r²SCAN+rVV10 single point with band energies, 2 runs (24 atoms, 60 k-points, spin-polarised): 32 min (bands at 31 k-points) and 34 min (bands at 117 k-points) on 32 vCPUs (Intel Xeon).", "r²SCAN+rVV10 single point with band energies (24 atoms, 18 k-points, bands at 12 k-points, spin-polarised): 12 min on 16 vCPUs (Intel Xeon).", "r²SCAN+rVV10+SOC single point with band energies, with its SCF unconverged, 2 runs (24 atoms, 18 k-points, bands at 12 k-points): 2.1 to 3.8 h each on 16 vCPUs (Intel Xeon).", "r²SCAN+rVV10+SOC single point with band energies (24 atoms, 18 k-points, bands at 12 k-points): 1.9 h on 32 vCPUs (Intel Xeon).", "Together these used 336 vCPU-hours."]}}